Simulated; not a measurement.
{"formula": "Rb2Cd2Se2S", "space_group": "C2/m", "property": "orbital make-up of the electronic states", "method": {"name": "r²SCAN+rVV10, with Löwdin's projections of the states", "program": "our DFT code", "known_error": "In our tests on 61 crystals, our DFT code and VASP agreed within 0.05 eV on a centre and 1 point on a share nine times in ten, but another choice of orbitals often changes a share by 10 to 60% of itself, and typically moves a centre by 0.1 eV, or by 0.3 for an early metal's d and 0.7 for a metal's p."}, "notes": ["Our DFT code projects the states on free atoms' orbitals, made orthogonal by Löwdin's method, and our own script averages over energy, so counts and shares are approximate.", "A shell's centre is the mean energy of the middle 80% of its filled states, over all its element's atoms, and its marks are the means around their 10% and 90% points. Its count includes its share of the bonds, so a formally empty shell has one too.", "In our tests against measurement (in arXiv:1505.05245 and arXiv:2007.11150), r²SCAN put the d states of Zn and Cd 1.6 to 3.2 eV too high.", "Energies are from the valence-band top, and states are counted down to −17 eV. A shell may have gaps between its marks, so its centre is a mean and needn't be a level. Weight in a distant band can pull a mark far out, and the centre too.", "The shares of the highest filled and the lowest empty state are means over any states that are degenerate with them. Those within 0.3 eV can differ, since a flatter band nearby can outweigh that state.", "These states are calculated without spin–orbit coupling, which would split Rb 4p and Se 4p.", "The remaining notes are on the crystal's structure and ground state.", "The gap in r²SCAN+rVV10 is typically 20 to 30% too narrow, by our tests."], "caution": "Some of these results are doubtful; see the notes after them.", "values": {"filled_shells": {"Rb 4p": {"electrons_per_atom": 6.0, "centre_eV": -10.47, "lower_mark_eV": -10.7, "upper_mark_eV": -10.2}, "Cd 4d": {"electrons_per_atom": 10.0, "centre_eV": -7.91, "lower_mark_eV": -8.2, "upper_mark_eV": -7.6}, "Se 4p": {"electrons_per_atom": 5.2, "centre_eV": -1.68, "lower_mark_eV": -3.9, "upper_mark_eV": -0.6}, "S 3p": {"electrons_per_atom": 5.4, "centre_eV": -1.12, "lower_mark_eV": -3.8, "upper_mark_eV": -0.3}}, "shares_within_0.3_eV_of_the_valence_band_top_percent": {"S 3p": 70, "Se 4p": 25, "Cd 4d": 3, "the rest": 3}, "shares_within_0.3_eV_of_the_conduction_band_bottom_percent": {"Se 4p": 16, "S 3p": 2, "the rest": 82}, "shares_of_the_highest_filled_state_percent": {"S 3p": 62, "Se 4p": 33, "Cd 4d": 3, "the rest": 2}, "shares_of_the_lowest_empty_state_percent": {"Se 4p": 12, "the rest": 87}}, "structure": {"cell": {"a": 14.211, "b": 4.338, "c": 8.28, "beta": 122.76}, "sites": [["Rb", "4i", 0.4411, 0, 0.6689], ["Cd", "4i", 0.194, 0, 0.0801], ["Se", "4i", 0.1832, 0, 0.7352], ["S", "2a", 0, 0, 0]], "relaxed_in": "r²SCAN+rVV10", "starting_structure": "a calculated one from the Alexandria database"}, "ground_state": {"method": "r²SCAN+rVV10", "program": "our DFT code", "energy_above_hull_meV_per_atom": 16, "magnetic_order": "none"}, "notes_on_the_results": {"notes": ["The highest energy at which Rb 4p holds most of the states is −10.11 eV, and the next band begins 1.75 eV above that.", "The rest of the states lies in shells that aren't named, such as most elements' outer s, or in no orbital, as between the atoms. At the conduction-band bottom it is so large that the named shells are a poor description. Most metals' empty p shells aren't projected on, so their neighbours' counts and shares take in part of that weight."]}, "run_times": {"this_property": ["Our DFT code, r²SCAN+rVV10 single point with density of states (7 atoms, 7×7×7 k-mesh, 15×15×15 k-mesh for the density of states): 69 s on 16 vCPUs (Intel Xeon)."]}}